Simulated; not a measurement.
{"formula": "Al2BiAs", "space_group": "I-42d", "property": "surface energy and band edges", "of": {"face": "(1 0 1)", "terminations": ["half a plane of Bi, with Al at 0.67 Å beneath it as cut", "half a plane of Bi, with Al at 0.86 Å beneath it as cut"]}, "method": {"name": "r²SCAN+rVV10 on a slab, with HSE06 for the band edges that are marked so", "program": "dft", "known_error": "In our tests on ten faces, ionisation energies were on average 0.4 eV off in HSE06 and 0.8 in r²SCAN, and up to 1.1 and 1.7 too low (MgO), and seven faces' affinities 0.3 and 0.4 eV off on average, and up to 0.9 and 1.2; the surface energy is untested."}, "notes": ["The band edges are the crystal's own, and leave out the face's states in the gap, which either side may hold.", "The cut leaves half of one plane on each side, and a face that ends in a whole plane can have very different values.", "The cut breaks 7.5 Al–Bi (2.72 Å) and 2.5 Al–As (2.48 Å) bonds per nm², for the two new faces together.", "The slab's two sides differ, so its energy and stress are their means, and any pair of numbers is in the order of the terminations.", "The slab is bare and stoichiometric. A learned potential (PET-OMat) chose its cut and starting positions, from which r²SCAN+rVV10 relaxed it, with its middle held. A reconstruction may have been missed.", "The remaining notes are on the crystal's structure and ground state.", "Without spin–orbit coupling, the gap in r²SCAN+rVV10 of a compound of Pb, Bi or Po can be far wider than the real one, as it is in PbTe and Bi₂Te₃.", "With spin–orbit coupling a gap in r²SCAN+rVV10 is usually too narrow, so it needn't be nearer the real one than the gap without."], "caution": "Some of these results are doubtful; see the notes after them.", "values": {"mean_surface_energy_J_per_m2": 0.98, "ionisation_energy_eV": [4.77, 5.1], "electron_affinity_eV": [3.56, 3.89], "ionisation_energy_hse06_eV": [4.88, 5.22], "electron_affinity_hse06_eV": [3.47, 3.82], "filled_surface_states_above_valence_top_eV": 0.46, "empty_surface_states_below_conduction_bottom_eV": 0.5, "mean_tensile_surface_stress_averaged_over_directions_N_per_m": 1.0, "outer_atoms_move_out_from_slab_middle_A": [{"Bi": 0.04}, {"Bi": 0.09}]}, "structure": {"cell": {"a": 6.004, "c": 11.914}, "sites": [["Al", "8d", 0.2852, 0.25, 0.125], ["Bi", "4a", 0, 0, 0], ["As", "4b", 0, 0, 0.5]], "relaxed_in": "r²SCAN+rVV10", "starting_structure": "a calculated one from the Alexandria database", "slab": {"atoms": 64, "thickness_A": 21.4, "surface_cell": {"a": 6.0, "b": 13.34, "gamma": 90.0}}}, "ground_state": {"method": "r²SCAN+rVV10", "program": "dft", "energy_above_hull_meV_per_atom": 44, "magnetic_order": "none"}, "notes_on_the_results": {"notes": ["Relaxing moves Al atoms by up to 1.9 Å, so the values are of a face that has rearranged, and may no longer end as it was cut.", "The values leave out spin–orbit coupling, which takes the crystal's gap from 1.21 to 0.91 eV, and can move both band edges.", "Another cut of this face gives 1.12 J/m².", "Another cut of this face, which the learned potential puts about as low or lower, wasn't calculated to the end or failed a check."]}, "run_times": {"this_property": ["The learned potential PET-OMat, first guess at the structure, which DFT may not use (8 atoms): 11 s on 4 vCPUs (AMD EPYC).", "The learned potential PET-OMat, screening and relaxations of candidate slabs, 4 runs (at most 128 atoms): from 48 s (1 face) to 6.0 min (13 faces) on 16 vCPUs (AMD EPYC), summing to 9.3 min.", "r²SCAN+rVV10 relaxation in a fixed cell, 8 runs (cell with vacuum): from 18 s (24 atoms, 9 k-points, 4 steps) to 1.9 min (64 atoms, 8 k-points, 10 steps) on 16 vCPUs (AMD EPYC), summing to 7.3 min.", "r²SCAN+rVV10 single point, 8 runs: from 8 s (8 atoms, 54 k-points) to 34 s (24 atoms, 9 k-points, cell with vacuum) on 4 vCPUs (AMD EPYC), summing to 2.7 min.", "r²SCAN+rVV10 single point, 15 runs: from 16 s (24 atoms, 25 k-points, cell with vacuum) to 3.1 min (64 atoms, 45 k-points, cell with vacuum) on 16 vCPUs (AMD EPYC), summing to 11 min.", "r²SCAN+rVV10 single point with band energies, 4 runs (cell with vacuum): from 37 s (32 atoms, 25 k-points, bands at 16 k-points) to 2.1 min (64 atoms, 15 k-points, bands at 17 k-points) on 16 vCPUs (AMD EPYC), summing to 5.0 min.", "r²SCAN+rVV10 single point with band energies, 2 runs (8 atoms, bands at 1 k-point): 7 s (75 k-points) and 7 s (32 k-points) on 4 vCPUs (AMD EPYC).", "HSE06 single point with band energies (8 atoms, 75 k-points, bands at 4 k-points): 27 s on 16 vCPUs (AMD EPYC).", "HSE06 single point, 4 runs (cell with vacuum): from 40 s (24 atoms, 9 k-points) to 2.6 min (48 atoms, 6 k-points) on 16 vCPUs (AMD EPYC), summing to 6.5 min.", "Together these used 11 vCPU-hours.", "These runs were for 5 cuts of its faces together."]}}